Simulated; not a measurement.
{"title": "F₂ breaking the Si–Si back bond of (*Si)₂(*SiF)SiF, on Si(100)-(2×1), with one F on each dimer atom (doped with P)", "sort": "cleavage of a back bond", "process": "chemical etching, by neutral molecules or atoms in a vacuum, with no ions, light or solvent", "equation": "(*Si)₂(*SiF)SiF + F₂(g) → (*Si)(*SiF)SiF₂ + *SiF", "notation": "A star marks an atom that is bound to the rest of the solid, a dot a dangling bond, and (g) one molecule or atom in the gas.", "surface": "Si(100)-(2×1), with one F on each dimer atom. P took the place of one Si atom below the surface, two bonds from the reacting atom. The cell is neutral.", "molecules": ["F₂, fluorine"], "series": [{"series": "A molecule breaks one of a surface atom's bonds (the proton's relay: none; the surface: Si(100)-(2×1), with one F on each dimer atom; the site: 1; the bond: to *Si (a back bond); the atom's end groups: F; the atom's bonds to the solid: 3; the dopant: P)", "what_changes": "the etchant", "here": "F₂"}, {"series": "A molecule breaks one of a surface atom's bonds (the etchant: F₂; the proton's relay: none; the surface: Si(100)-(2×1), with one F on each dimer atom; the site: 1; the atom's end groups: F; the atom's bonds to the solid: 3; the dopant: P; the kind of bond: one to the solid)", "what_changes": "the bond", "here": "to *Si (a back bond)"}, {"series": "A molecule breaks one of a surface atom's bonds (the etchant: F₂; the proton's relay: none; the surface: Si(100)-(2×1), with one F on each dimer atom; the site: 1; the bond: to *Si (a back bond); the atom's end groups: F; the atom's bonds to the solid: 3)", "what_changes": "the dopant", "here": "P"}, {"series": "A molecule breaks one of a surface atom's bonds (the etchant: X₂; the proton's relay: none; the surface: Si(100)-(2×1), with one X on each dimer atom; the site: 1; the bond: to *Si (a back bond); the atom's end groups: X; the atom's bonds to the solid: 3; the dopant: P)", "what_changes": "the halogen X", "here": "F"}], "method": {"slab": "The slab was cut from the bulk crystal, with 7 atomic layers and an H-capped back. The lowest 2 layers and their H are held. For this record DFT relaxed all but the 32 held atoms of the slab's 80 (Si₅₅PH₁₆F₈), in a periodic cell of 10.87 by 10.87 Å at 90° (1.18 nm²) that is 22.5 Å high. The cell's sides and the held atoms' places were set beforehand, with our DFT code, another plane-wave PAW code.", "dft": "Plane-wave PAW DFT in VASP 6.6.1, with a cutoff of 500 eV, a 2×2 mesh of k-points shifted from Γ by 0.5 and 0.5 of a step, Gaussian smearing of 0.01 eV and a dipole correction. Each gas is one molecule in a box, at the same cutoff. The PAW datasets are VASP's F_GW_new, H_GW, P_h and Si, whose projectors are applied in real space on slabs. Structures were converged on r²SCAN+rVV10's own forces, to 0.03 eV/Å unless a doubt says otherwise, by our optimiser, in which a learned potential only chooses the next point. Each energy is then a single point from a fresh start, with its total moment held at a whole number. Where a closed shell on a slab had orbitals that polarise easily, or a narrow gap, a start with opposed moments was tried too, and a triplet if that won, if the gap was narrow or, in r²SCAN+rVV10, if one atom had filled and empty levels close together. A molecule with a small gap was tried at other total moments. Other methods began from r²SCAN+rVV10's moments, and on a slab kept an open shell's total. The lowest state is given, and that search can miss a lower one. The values in HSE06-D3(BJ), rev-vdW-DF2 and RPBE are such single points on r²SCAN+rVV10's structures, and not those methods' own minima or saddles. RPBE has no dispersion term, so can put a state that dispersion binds, as it does a large adsorbed molecule, far too high. Short launches in RPBE start each run, seed its spins, and print the charges of r²SCAN+rVV10's orbitals, which they then hold still. Their energies and forces, of which VASP can warn, aren't used. HSE06's exact exchange is on VASP's coarser grid (PRECFOCK = Fast), which by an estimate puts about 1% of such cases off by 0.02 to 0.05 eV, or over 10% of a small value.", "search": "Paths were searched with the potential PET-MAD (PET-MAD-S 1.6, learned from r²SCAN without spin), with D3(BJ) added. From 2 choices of reacting atoms it relaxed 80 poses with the bonds half made, tried to climb from 16 of them to saddles, and drove the bonds from 26 other starts, and found 0 paths. A path, or another reaction altogether, may exist. Beside those counts, a second search from 40 new starts, with another learned potential, offered DFT no further path. Paths that begin after some other reaction were refused. That was so for 16 of the first search's tries, so another reaction may come first. Products with no other broken bond were also sought from every side of the bond. A further try sought open lines along which to lead the etchant to the bond, but none looked promising in PET-MAD, so DFT followed none.", "zero_point_terms": "They are harmonic, from the vibrations of 10 atoms at and around the reacting bonds, with all the others held. DFT's are from central differences of 0.03 Å, which soften the turning of an X–H, so that a free H₂'s or HF's reads up to about 200i cm⁻¹. "}, "known_errors": ["Where 17 saddles from the same search were set against experiments, mostly for small molecules on silicon and metals, r²SCAN+rVV10's energy from the gas was off by 0.38 eV on average (70% of their mean size), and too low in 16. Against seven measured activation energies of eliminations from silanes, halodisilanes and germanes in the gas, r²SCAN+rVV10 with zero-point terms was off by 0.18 eV on average (8%), and missed our mark on the changes between like reactions (0.28 eV off, or about 100% of their mean size). On those molecules ωB97M-V (7%) and CCSD(T) (5%) met our marks. The highest step of one atom's removal didn't predict the measured activation energies of eight whole etches of Si and SiO₂, and missed our mark. Three of those, all by halogens or their atoms, had a stage for which no path to a stable product was found, and the other five were off by 0.8 eV on average (about 80%). These checks, and any counts of repeated searches, are from calculations in our DFT code, another code. The quickest 26 of 28 steps that were searched afresh in both codes had the same sort of outcome, though in one a search found only a part of the path. Their r²SCAN+rVV10 barriers and other energies differed by a mean 0.018 eV (under 2%), and by at most 0.05 eV but for two reaction energies (0.13 and 0.28 eV), whose searches probably found different products. The other 2 weren't compared.", "In a random 44 steps with a whole barrier, a harder search from another seed moved that by a mean 0.04 eV (3%), and lowered no highest saddle by over 0.05 eV, but in two it found only a barrier 0.3 or 0.5 eV (5 or 48%) higher. Of eight with a partial or stray path, it lowered one by 1.05 eV (75% of those barriers' mean). Of 11 with no barrier, it gave a saddle in one. ", "Energies are electronic ones, extrapolated to no smearing, with no zero-point, thermal or entropy terms and no spin–orbit coupling. They hold for this slab and coverage, and the slab's size wasn't varied for this case.", "One dopant atom in so small a slab is very heavy doping (about 2% of its Si atoms), with no depletion layer. Where its carrier leaves the band for the reacting site, the k-mesh is coarse: in our DFT code a finer one lowered two such barriers on B-doped Si by 0.09 eV (6%). "], "doubts": ["In this step both of the molecule's halves form new bonds. A step in which one atom is taken and the rest escapes as a radical wasn't searched, and may be easier.", "Some of these results are doubtful; see the notes after them."], "reacting_bonds": {"mechanism_searched": "The reacting Si atom gains F, and the Si atom from which it parts gains F.", "where_the_product's_search_began": "directly", "bonds_to_form": ["Si49–F81", "Si41–F82"], "bonds_to_break": ["F81–F82", "Si49–Si41"]}, "outcome": "No path for this step was found, so the barrier is unknown. The search ended thus: “The search with the potential found no path.” The product is the lowest that a separate search with the potential found, relaxed by DFT.", "values": [{"quantity": "barrier", "definition": "No path was found.", "eV": null}, {"quantity": "reaction energy", "definition": "The energy of the surface after the step less that of the reactants apart. It's negative where the step releases energy.", "eV": {"r²SCAN+rVV10": -7.19, "HSE06-D3(BJ)": -6.84, "rev-vdW-DF2": -6.75, "RPBE": -6.1}, "agreement": "The slab's 3 methods with dispersion agree on the sign, and span 0.44 eV, or 6% of r²SCAN+rVV10's value. RPBE, without dispersion, has the same sign as r²SCAN+rVV10.", "zero_point_term_to_add_eV": {"r²SCAN+rVV10": 0.07}}], "notes": ["HSE06-D3(BJ)'s values, and any that build on them, are less sure for the surface before the step and the surface after the step, where r²SCAN+rVV10's gap is under 0.3 eV, since exact exchange on so few k-points can open a false gap."], "states": {"about": "All of these are r²SCAN+rVV10's, unless a key names another method. An atom's number is its place in the cell, and a bonded neighbour is any atom within about 1.3 times the sum of the covalent radii, which at a saddle can be a mere contact. Energies count from the surface before the step, with any arriving gas far away. An atom's moment is that within its Voronoi cell. A slab's gap and edges are those of the whole thin slab at its k-points, surface states and underside included, so they aren't the material's own. Those points omit Γ, so they can overstate even the slab's gap, and serve only to compare states. Where a molecule has no bound empty level, its LUMO is a state of its box. The dipole is the whole cell's, and is positive where its positive end is on top. Bader's charges are left out where their basins were doubtful, and on a slab with covalent bonds between like atoms, where their signs can mislead. Hirshfeld's are on another scale, and are usually several times smaller. ", "in_order": [{"state": "the surface before the step", "is": "a minimum", "lengths_Å": {"Si49–Si41": 2.36}, "bonded_neighbours_Å": {"Si41": "P37 2.31, Si50 2.36, Si49 2.36, Si34 2.36", "Si49": "F73 1.60, Si48 2.33, Si41 2.36, Si52 2.40"}, "hirshfeld_charges_e": {"Si41": 0.03, "Si49": 0.18}, "moments_muB": {"cell": 1.0}, "gap_eV": {"r²SCAN+rVV10": 0.0, "HSE06-D3(BJ)": 0.0}, "dipole_e_Å": -1.02}, {"state": "the arriving gas", "is": "a molecule of F₂", "lengths_Å": {"F81–F82": 1.4}, "bonded_neighbours_Å": {"F81": "F82 1.40", "F82": "F81 1.40"}, "hirshfeld_charges_e": {"F81": 0.0, "F82": 0.0}, "homo_lumo_gap_eV": {"r²SCAN+rVV10": 4.66, "HSE06-D3(BJ)": 7.13}}, {"state": "the surface after the step", "is": "a minimum", "energy_eV": -7.19, "lengths_Å": {"Si49–F81": 1.59, "Si41–F82": 1.63, "F81–F82": 2.49, "Si49–Si41": 3.87}, "bonded_neighbours_Å": {"Si41": "F82 1.63, P37 2.29, Si34 2.33, Si50 2.33", "Si49": "F81 1.59, F73 1.61, Si52 2.39, Si48 2.40", "F81": "Si49 1.59", "F82": "Si41 1.63"}, "hirshfeld_charges_e": {"Si41": 0.18, "Si49": 0.34, "F81": -0.18, "F82": -0.14}, "moments_muB": {"cell": 1.0}, "gap_eV": {"r²SCAN+rVV10": 0.05, "HSE06-D3(BJ)": 0.15}, "band_edges_from_the_vacuum_eV": {"HSE06-D3(BJ)": {"highest_filled": -5.45, "lowest_empty": -5.3}}, "dipole_e_Å": -1.08}]}, "structures": {"about": "Positions in Å of the reacting groups and the atoms that hold them, with the vacuum along +z. The minima and saddles are r²SCAN+rVV10's. The slab is periodic in its plane, so two bonded atoms may be printed a cell apart.", "the surface before the step": "Si34 2.72 8.15 12.41; P37 5.44 5.43 12.16; Si41 4.16 6.71 13.60; Si48 1.40 4.02 13.70; Si49 3.23 4.93 14.83; Si50 5.94 7.64 14.83; Si52 4.93 3.23 14.83; F73 2.90 5.43 16.32", "the surface after the step": "Si34 2.71 8.26 12.30; P37 5.43 5.44 12.13; Si41 4.27 6.95 13.42; Si48 1.38 3.90 13.89; Si49 2.99 4.08 15.66; Si50 5.96 7.67 14.86; Si52 5.03 3.07 14.93; F73 2.57 2.90 16.68; F81 3.04 5.35 16.61; F82 3.24 5.97 14.20"}, "notes_on_the_results": {"doubts": ["In the surface before the step and the surface after the step the slab has no gap over its k-points, as where a carrier spreads through it, so its total moment is only the one that was imposed. "]}, "run_times": ["r²SCAN+rVV10 relaxation in VASP, with the learned potential PET-MAD choosing the steps (80 atoms): 922 s on 16 vCPUs (AMD EPYC).", "r²SCAN+rVV10 single point in VASP, after a rough start in RPBE, 12 runs (80 to 82 atoms): 336 to 2,999 s each on 32 vCPUs (AMD EPYC, Intel Xeon).", "search for the step's paths with the learned potential PET-MAD and D3(BJ), 2 runs (82 atoms): 582 to 4,542 s each on 16 vCPUs (AMD EPYC).", "starts for a second search with the learned potential PET-MAD and D3(BJ), 2 runs (82 atoms): 246 to 291 s each on 8 vCPUs (AMD EPYC).", "searches for saddles and their ends with a learned potential, and not DFT, 2 runs (82 atoms): 61 to 262 s each on one shared H100.", "search for the lowest product with the learned potential PET-MAD and D3(BJ) (82 atoms): 193 s on 16 vCPUs (AMD EPYC).", "r²SCAN+rVV10 relaxation in VASP, with the learned potential PET-MAD choosing the steps, 7 runs (80 to 82 atoms): 387 to 10,754 s each on 32 vCPUs (AMD EPYC, Intel Xeon).", "r²SCAN+rVV10 relaxation of a molecule in VASP, with the learned potential PET-MAD choosing the steps (2 atoms): 123 s on 8 vCPUs (AMD EPYC).", "r²SCAN+rVV10 single point of a molecule in VASP, after a rough start in RPBE (2 atoms): 95 s on 8 vCPUs (AMD EPYC).", "rev-vdW-DF2 single point of a molecule in VASP, after a rough start in RPBE (2 atoms): 82 s on 8 vCPUs (AMD EPYC).", "RPBE single point of a molecule in VASP, after a rough start in RPBE (2 atoms): 48 s on 8 vCPUs (AMD EPYC).", "HSE06-D3(BJ) single point of a molecule in VASP, after a rough start in RPBE (2 atoms): 30 s on 8 vCPUs (AMD EPYC).", "rev-vdW-DF2 single point in VASP, after a rough start in RPBE (80 atoms): 494 s on 16 vCPUs (AMD EPYC).", "RPBE single point in VASP, after a rough start in RPBE (80 atoms): 438 s on 16 vCPUs (Intel Xeon).", "HSE06-D3(BJ) single point in VASP, after a rough start in RPBE, 5 runs (80 to 82 atoms): 1,442 to 2,945 s each on 32 vCPUs (AMD EPYC, Intel Xeon).", "rev-vdW-DF2 single point in VASP, after a rough start in RPBE, 4 runs (80 to 82 atoms): 285 to 471 s each on 32 vCPUs (AMD EPYC, Intel Xeon).", "RPBE single point in VASP, after a rough start in RPBE, 4 runs (80 to 82 atoms): 221 to 517 s each on 32 vCPUs (AMD EPYC, Intel Xeon).", "r²SCAN+rVV10 force constants by finite differences in VASP, 6 runs (80 to 82 atoms): 4,706 to 10,725 s each on 32 vCPUs (AMD EPYC).", "r²SCAN+rVV10 force constants by finite differences in VASP (2 atoms): 323 s on 8 vCPUs (AMD EPYC).", "r²SCAN+rVV10 search for saddles and their ends in VASP, with the learned potential PET-MAD choosing the steps, 2 runs (82 atoms): 11,642 to 11,878 s each on 32 vCPUs (Intel Xeon).", "search for open lines to the bond with the learned potential PET-MAD and D3(BJ) (82 atoms): 405 s on 16 vCPUs (AMD EPYC).", "search for an intact product with the learned potential PET-MAD and D3(BJ) (82 atoms): 208 s on 16 vCPUs (AMD EPYC)."]}